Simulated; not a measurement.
{"series": "Ti in place of Si at the dislocations of Si", "what_changes": "the dislocation", "about": "These values are gathered from the members' own records, and the series may have further members that aren't given here. A pair of members is compared in the methods that have both. The methods disagree on it if two put it in opposite orders, each by more than any stated margin, and it's otherwise too close to tell if one is within that margin. Signs are counted likewise. A percentage is null where the mean size is within the margin. Agreement between methods doesn't show that they're right.", "quantities": [{"quantity": "the binding energy at the best place found, with the Fermi level at mid-gap unless a note says otherwise, in eV (positive for attraction)", "methods_and_checks": ["Plane-wave PAW DFT, on periodic arrays of dislocations 1 to 4 nm apart. r²SCAN relaxed the structures, and the other methods are single points. This kind of calculation missed its small check against measurements. In Si, r²SCAN binds neutral O 44% and neutral B 90% more strongly than measured, and neutral Au 53% more weakly, though measurements average over sites. A weaker check of sites, mostly against images of nitride alloys, passed with 9 of 10: in eight cases in GaN, AlN and diamond (four from one experiment) r²SCAN puts the solute on the observed side of the core, as its size alone would, and in GaN it picks the dislocation that gathers more Al, but not the one that gathers more Mg. Binding energies in other hosts, and the charge levels, are unchecked."], "members": [{"member": "30° Shockley partial", "r²SCAN": 1.01, "HSE06": 0.97, "dielectric-dependent r²SCAN hybrid": 0.97}, {"member": "90° Shockley partial (double period)", "r²SCAN": 1.02, "HSE06": 1.0, "dielectric-dependent r²SCAN hybrid": 0.98}, {"member": "90° Shockley partial (single period)", "note": "Its record lists doubts.", "r²SCAN": 1.45, "HSE06": 1.46, "dielectric-dependent r²SCAN hybrid": 1.42}, {"member": "Frank partial of interstitial type", "r²SCAN": 1.85, "HSE06": 1.84, "dielectric-dependent r²SCAN hybrid": 1.83}, {"member": "Frank partial of vacancy type", "r²SCAN": 2.0, "HSE06": 1.99, "dielectric-dependent r²SCAN hybrid": 1.98}, {"member": "perfect 60° dislocation (glide set)", "note": "In r²SCAN the clean cell would itself take up charge at that Fermi level, so the neutral line isn't the true reference there.", "r²SCAN": 1.53, "HSE06": 1.51, "dielectric-dependent r²SCAN hybrid": 1.5}, {"member": "Lomer edge dislocation", "note": "Its charge is −1 at the core and 0 in the perfect crystal. Its record lists doubts.", "r²SCAN": 1.17, "HSE06": 1.31, "dielectric-dependent r²SCAN hybrid": 1.26}, {"member": "perfect screw dislocation (glide set)", "r²SCAN": 1.32, "HSE06": 1.33, "dielectric-dependent r²SCAN hybrid": 1.29}], "agreement": {"margin": 0.03, "all methods": {"on_each_member's_sign": {"agree": 8, "disagree": 0}, "on_each_pair's_order": {"agree": 26, "disagree": 0, "too_close_to_tell": 2}}, "HSE06 against r²SCAN": {"on_each_member's_sign": {"agree": 8, "disagree": 0}, "on_each_pair's_order": {"agree": 26, "disagree": 0, "too_close_to_tell": 2}, "mean_difference": 0.0075, "mean_absolute_difference_as_percent_of_the_mean_size": 2.3, "mean_absolute_difference_in_changes_between_members_as_percent_of_their_mean_size": 12.2}, "dielectric-dependent r²SCAN hybrid against r²SCAN": {"on_each_member's_sign": {"agree": 8, "disagree": 0}, "on_each_pair's_order": {"agree": 26, "disagree": 0, "too_close_to_tell": 2}, "mean_difference": -0.015, "mean_absolute_difference_as_percent_of_the_mean_size": 2.6, "mean_absolute_difference_in_changes_between_members_as_percent_of_their_mean_size": 8.5}}}]}